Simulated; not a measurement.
{"property": "how strain changes a point defect's energies", "host": "bcc W", "formula": "W", "defect": "Co on a site of W", "symbol": "Co_W", "method": "Plane-wave PAW DFT, in a supercell of 128 sites with 6×6×6 k-points, Methfessel–Paxton smearing of 0.2 eV and the defect's own symmetry, at 0 K and without vibrations, dispersion or spin–orbit coupling. It started on that site and was rattled and relaxed, and no other site was searched. PBEsol relaxed the atoms to 0.005 eV/Å without strain, and to 0.01 at each strain of the series. r²SCAN and RPBE each moved the atoms again, without strain. Each method has its own lattice and elastic constants, and its cutoff's middle is 390 eV in PBEsol, 570 eV in r²SCAN and 390 eV in RPBE. Each relaxed cell was searched for lower electronic states of that symmetry. A strained one starts from the unstrained structure and magnetic order, so another form may come lower under strain. Dipoles come from the stress less the perfect supercell's, averaged over the defect's own symmetry.", "known_error": "On about 4×4×4 k-points the main method (PBEsol, or RPBE in Fe, Co and Ni) missed 63 measured volumes of solutes and vacancies in elemental metals by just over 25% of their mean size on average, with every clear sign right, which narrowly fails a mark that was set beforehand. It was worst in iron and for both vacancies that were checked, whose contractions came out about twice the measured ones. No compound was checked. The series' departures from straight lines depend on the k-mesh, and are unsure.", "definitions": "Strain and stress are positive in tension. The conventional cell's a lies along x and its b in the plane of x and y, and tensors are listed as xx, yy, zz, yz, xz and xy. The elastic dipole is minus the formation energy's slope in the strain, with the atoms' chemical potentials fixed. The relaxation volume is that energy's slope in the pressure, where 1 Å³ is 6.24 meV/GPa. It's the crystal's change of volume at a fixed number of sites. An atom's listed neighbours are only its nearest, and may leave out bonds that are over about a tenth longer. Under biaxial strain the crystal is a film on the named plane with a free face, and under uniaxial stress a bar along the named direction with free sides, both by linear elasticity.", "notes": [], "host_crystal": {"space_group": "Im-3m", "a_b_c_Å": {"PBEsol": [3.154, 3.154, 3.154], "r²SCAN": [3.169, 3.169, 3.169], "RPBE": [3.197, 3.197, 3.197]}, "volume_per_atom_Å3": {"PBEsol": 15.69, "r²SCAN": 15.91, "RPBE": 16.34}, "bulk_modulus_GPa": {"PBEsol": 322, "r²SCAN": 319, "RPBE": 293}, "elastic_constants_in_PBEsol_GPa": {"C11": 549, "C12": 209, "C44": 149}}, "structure_in_PBEsol": {"point_group_within_0.04_Å": "m-3m", "in_words": "One Co has 8 W at 2.72 Å, and lies on a site of W, which in the perfect crystal has 8 neighbours at a mean 2.73 Å. The largest moments, in μB, are 1.50 on Co.", "nearest_atoms_Å": ["Co 0.00 0.00 0.00", "W 1.57 1.57 -1.57", "W -1.57 -1.57 1.57", "W -1.57 -1.57 -1.57", "W -1.57 1.57 -1.57", "W 1.57 1.57 1.57", "W 1.57 -1.57 -1.57", "W 1.57 -1.57 1.57", "W -1.57 1.57 1.57"]}, "change_in_the_cell's_moment_μB": {"PBEsol": 2.1, "r²SCAN": 2.4, "RPBE": 2.3}, "guest's_moment_μB": {"PBEsol": 1.5, "r²SCAN": 1.9, "RPBE": 1.7}, "Bader_charges_and_volumes_in_PBEsol": "Co -0.21 e and 12.3 Å³", "elastic_dipole_eV": {"PBEsol": [-7.9, -7.9, -7.9, 0.0, 0.0, 0.0], "r²SCAN": [-6.8, -6.8, -6.8, 0.0, 0.0, 0.0], "RPBE": [-6.5, -6.5, -6.5, 0.0, 0.0, 0.0]}, "relaxation_volume_Å3": {"PBEsol": -3.9, "r²SCAN": -3.4, "RPBE": -3.6}, "slopes_of_the_formation_energy": {"meV_per_%_of_biaxial_strain": {"(1 1 0)": {"PBEsol": 93, "r²SCAN": 81, "RPBE": 77}}, "meV_per_%_of_strain_under_uniaxial_stress": {"[1 0 0]": {"PBEsol": 35, "r²SCAN": 32, "RPBE": 29}}}, "agreement_of_the_methods": "Each of the defect's volumes and slopes has 3 methods. Of the 3 that aren't close to zero, they agree on every sign, and their range is a median 17% of the largest size.", "series_in_PBEsol": {"hydrostatic_pressure": {"volume_change_%": [-1.5, 0.0, 1.5], "pressure_GPa": [5.0, 0.0, -4.67], "defect": {"change_in_formation_energy_meV": [-124, 0, 114], "mean_distance_from_Co_to_its_8_nearest_W_Å": [2.707, 2.722, 2.738]}}, "biaxial_strain_on_(1 1 0)": {"strain_%": [-2.0, -1.0, 0.0, 1.0, 2.0], "stress_GPa": [-12.59, -5.97, 0.0, 5.35, 10.14], "volume_change_per_unit_strain": 1.17, "defect": {"change_in_formation_energy_meV": [-229, -104, 0, 82, 146], "mean_distance_from_Co_to_its_8_nearest_W_Å": [2.699, 2.71, 2.722, 2.734, 2.746]}}, "uniaxial_stress_along_[1 0 0]": {"strain_%": [-1.0, 0.0, 1.0], "stress_GPa": [-4.45, 0.0, 4.21], "volume_change_per_unit_strain": 0.45, "defect": {"change_in_formation_energy_meV": [-44, 0, 28], "mean_distance_from_Co_to_its_8_nearest_W_Å": [2.718, 2.722, 2.727]}}}, "run_times": ["PBEsol relaxation, in the DFT code (128 atoms): 113 s on 32 vCPUs (AMD EPYC).", "PBEsol relaxation and search for lower states of the perfect supercell, in the DFT code (128 atoms): 66 s on 32 vCPUs (AMD EPYC).", "PBEsol relaxation and search for lower states, in the DFT code (128 atoms): 270 s on 32 vCPUs (AMD EPYC).", "PBEsol relaxations and searches for lower states under strain of the perfect supercell, in the DFT code, 3 runs (128 atoms): 230 to 774 s each on 32 vCPUs (AMD EPYC).", "PBEsol relaxations and searches for lower states under strain, in the DFT code, 3 runs (128 atoms): 686 to 2,647 s each on 32 vCPUs (AMD EPYC).", "r²SCAN relaxation and search for lower states of the perfect supercell, in the DFT code (128 atoms): 233 s on 32 vCPUs (AMD EPYC).", "r²SCAN relaxation and search for lower states, in the DFT code (128 atoms): 614 s on 32 vCPUs (Intel Xeon).", "RPBE relaxation and search for lower states of the perfect supercell, in the DFT code (128 atoms): 68 s on 32 vCPUs (AMD EPYC).", "RPBE relaxation and search for lower states, in the DFT code (128 atoms): 243 s on 32 vCPUs (AMD EPYC)."]}